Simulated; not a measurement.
{"formula": "C2H3Cl3", "space_group": "P2_1/c", "property": "orbital make-up of the electronic states", "method": {"name": "r²SCAN+rVV10, with Löwdin's projections of the states", "program": "our DFT code", "known_error": "In our tests on 61 crystals, our DFT code and VASP agreed within 0.05 eV on a centre and 1 point on a share nine times in ten, but another choice of orbitals often changes a share by 10 to 60% of itself, and typically moves a centre by 0.1 eV, or by 0.3 for an early metal's d and 0.7 for a metal's p."}, "notes": ["Our DFT code projects the states on free atoms' orbitals, made orthogonal by Löwdin's method, and our own script averages over energy, so counts and shares are approximate.", "A shell's centre is the mean energy of the middle 80% of its filled states, over all its element's atoms, and its marks are the means around their 10% and 90% points. Its count includes its share of the bonds, so a formally empty shell has one too.", "Energies are from the valence-band top, and states are counted down to −12 eV, or −17 for C 2p and Cl 3p. A shell may have gaps between its marks, so its centre is a mean and needn't be a level. Weight in a distant band can pull a mark far out, and the centre too.", "The shares of the highest filled and the lowest empty state are means over any states that are degenerate with them. Those within 0.3 eV can differ, since a flatter band nearby can outweigh that state.", "The rest of the states lies in shells that aren't named, such as most elements' outer s, or in no orbital, as between the atoms.", "The remaining notes are on the crystal's structure and ground state.", "In a crystal of molecules, the gap in r²SCAN+rVV10 was typically 35 to 45% narrower than by G₀W₀ in our tests."], "structure": {"cell": {"a": 5.082, "b": 8.354, "c": 11.279, "beta": 92.12}, "sites": [["C", "4e", 0.2263, 0.2438, 0.3094], ["C", "4e", 0.2649, 0.2444, 0.1775], ["H", "4e", 0.0515, 0.1766, 0.3316], ["H", "4e", 0.2136, 0.1336, 0.8415], ["H", "4e", 0.4394, 0.1901, 0.6528], ["Cl", "4e", 0.0126, 0.6554, 0.8906], ["Cl", "4e", 0.2909, 0.0478, 0.1184], ["Cl", "4e", 0.4973, 0.653, 0.114]], "relaxed_in": "r²SCAN+rVV10", "starting_structure": "a measured one from the Crystallography Open Database"}, "values": {"filled_shells": {"C 2p": {"electrons_per_atom": 3.0, "centre_eV": null, "lower_mark_eV": null, "upper_mark_eV": -2.5}, "H 1s": {"electrons_per_atom": 0.7, "centre_eV": -5.16, "lower_mark_eV": -9.9, "upper_mark_eV": -0.9}, "Cl 3p": {"electrons_per_atom": 5.1, "centre_eV": -1.65, "lower_mark_eV": -5.2, "upper_mark_eV": -0.3}}, "shares_within_0.3_eV_of_the_valence_band_top_percent": {"Cl 3p": 89, "C 2p": 6, "H 1s": 4, "the rest": 1}, "shares_within_0.3_eV_of_the_conduction_band_bottom_percent": {"Cl 3p": 38, "C 2p": 29, "H 1s": 2, "the rest": 31}, "shares_of_the_highest_filled_state_percent": {"Cl 3p": 86, "C 2p": 8, "H 1s": 5, "the rest": 1}, "shares_of_the_lowest_empty_state_percent": {"C 2p": 37, "Cl 3p": 36, "H 1s": 3, "the rest": 25}}, "ground_state": {"method": "r²SCAN+rVV10", "program": "our DFT code", "energy_above_hull_meV_per_atom": 145, "magnetic_order": "none"}, "notes_on_the_results": {"notes": ["Part of C 2p lies far down, among the s bands, which pull its lower mark down to −12.5 eV, and can pull its centre too, which comes out at −5.50 eV, so neither is given as a value."]}, "run_times": {"this_property": ["Our DFT code, r²SCAN+rVV10 single point with density of states (32 atoms, 45 k-points, 385-point k-mesh for the density of states): 40 s on 16 vCPUs (AMD EPYC)."]}}